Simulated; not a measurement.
{"formula": "SrPtSb", "space_group": "P-6m2", "property": "electric field gradients and quadrupole couplings", "method": {"name": "r²SCAN+rVV10", "program": "dft", "known_error": "These runs use's own PAW data, which differ from the ground state's."}, "notes": ["The gradients are for atoms at rest. Vzz is the tensor's principal value of largest size. A coupling is the size of eQVzz/h, for the isotope's tabulated quadrupole moment Q (Stone, IAEA, INDC(NDS)-0833, 2021). A site's number counts its element's sites in the structure's order.", "Spin–orbit coupling is left out, which can move the gradients at and beside Pt and Sb. In our tests it moved some heavy elements' by next to nothing, and Bi's in Bi₂Se₃ by over half.", "The remaining notes are on the crystal's structure and ground state.", "A crystal with this formula and space group has been made, but this one began from another, predicted structure, and needn't have the same arrangement of atoms."], "caution": "Some of these results are doubtful; see the notes after them.", "values": {"sites": {"Sr1": {"Vzz_1e21_V_per_m2": -1.7, "asymmetry": 0.0, "isotope": "87Sr", "quadrupole_coupling_size_MHz": 12.5, "highest_NQR_line_MHz": 2.09}, "Sr2": {"Vzz_1e21_V_per_m2": -1.86, "asymmetry": 0.0, "isotope": "87Sr", "quadrupole_coupling_size_MHz": 13.7, "highest_NQR_line_MHz": 2.28}, "Pt1": {"Vzz_1e21_V_per_m2": 21.0, "asymmetry": 0.0, "Vzz_axis": "along c"}, "Pt2": {"Vzz_1e21_V_per_m2": 24.1, "asymmetry": 0.0, "Vzz_axis": "along c"}, "Sb1": {"Vzz_1e21_V_per_m2": -8.75, "asymmetry": 0.0, "isotope": "121Sb", "quadrupole_coupling_size_MHz": 115, "highest_NQR_line_MHz": 34.5}, "Sb2": {"Vzz_1e21_V_per_m2": null}}}, "structure": {"cell": {"a": 4.504, "c": 13.648}, "sites": [["Sr", "1a", 0, 0, 0], ["Sr", "2g", 0, 0, 0.3334], ["Pt", "1d", "1/3", "2/3", 0.5], ["Pt", "2i", "2/3", "1/3", 0.1689], ["Sb", "1f", "2/3", "1/3", 0.5], ["Sb", "2h", "1/3", "2/3", 0.1638]], "relaxed_in": "r²SCAN+rVV10", "starting_structure": "a calculated one from the Alexandria database"}, "ground_state": {"method": "r²SCAN+rVV10", "program": "dft", "energy_above_hull_meV_per_atom": 12, "magnetic_order": "none"}, "notes_on_the_results": {"notes": ["In 10²¹ V/m², Vzz comes out as −4.45 (asymmetry 0.00) at Sb2. That isn't given as a value, since it changes much with the k-points.", "At Pt1, a coarser mesh of k-points changes the gradient by 9%.", "At Pt2, a coarser mesh of k-points changes the gradient by 8%.", "By Löwdin's projections in the DFT code, Pt1's d orbitals hold 9.16 electrons, and dxy + dx²−y² − (dxz + dyz)/2 − dz² is −0.18, with z along the axis of Vzz; Pt2's d orbitals hold 9.15 electrons, and dxy + dx²−y² − (dxz + dyz)/2 − dz² is −0.16, with z along the axis of Vzz. These counts move charge from anions to cations, so they compare only between sites with like neighbours, and to about 0.03 electron. A positive imbalance makes Vzz more positive, but uneven p orbitals, which aren't counted, often outweigh it.", "The gradient at Pt1 and Pt2 is what is left of large parts that cancel.", "At Sr1, Sr2 and Sb1, a coarser mesh of k-points may change the gradient by up to a quarter, or by 0.04 × 10²¹ V/m² where it is small.", "We haven't compared a gradient at Pt1 and Pt2 with measurement, so the known error doesn't cover it.", "The remaining notes are on the crystal's structure and ground state.", "The crystal lies 12 meV per atom above another structure of this formula, one from Alexandria in space group I4_1md."]}, "run_times": {"this_property": ["r²SCAN+rVV10 single point with electric field gradients (9 atoms, 1,944 k-points): 1.9 min on 4 vCPUs (Intel Xeon).", "r²SCAN+rVV10 single point with electric field gradients on a coarser k-mesh as a check (9 atoms, 980 k-points): 2.1 min on 4 vCPUs (Intel Xeon).", "r²SCAN+rVV10 single point (9 atoms, 484 k-points): 36 s on 4 vCPUs (Intel Xeon).", "Together these used 18 vCPU-minutes."]}}